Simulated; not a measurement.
{"formula": "K4Ac3PaS8", "space_group": "R-3m", "property": "relaxed structure and formation energy", "method": {"name": "r²SCAN+rVV10", "program": "dft", "known_error": "On compounds of Pa to Cm in our tests, with or without rVV10, it missed over 50 measured formation enthalpies by 0.07 to 0.08 eV per atom and 147 volumes by 2.2% on average."}, "notes": ["A learned potential took the relaxation's first steps, and DFT finished it. No distortion of lower symmetry was looked for, except any that an order of spins or orbitals brings, so the crystal may be unstable against one.", "The values with spin–orbit coupling rest on a further run, with no atom moved and the spins started along c. All the others leave it out. With Pa to Cm we haven't tested the coupling's effect on the formation energy against measurement, and it can differ much between functionals and between programs.", "The hull is built from a list of measured and predicted phases of these elements, in the same method. Most of those were relaxed by a learned potential and then loosely by DFT, which in a few left the potential's cell as it was.", "In our tests the cohesive energies of Th to Cm missed by up to 1 eV per atom.", "The states at the Fermi level are averaged over about 0.1 eV.", "A label such as K1 counts that element's sites, in the structure's order.", "The formation energy is relative to bcc K, fcc Ac, tetragonal Pa and orthorhombic S₈.", "Our list of phases has no other structure of this formula, so none was compared.", "Few compounds of Pa have been made, so a missing competing phase is likelier than usual.", "A partly filled 5f shell has several states in r²SCAN, and a calculation can end in one that is up to 0.1 eV per atom above the lowest, with another gap and another ranking of the magnetic orders.", "The moments on protactinium are the spins alone, without the orbital moment, which opposes the spin and is usually as large or larger. The real moments on protactinium, and their order, may be quite different, or they may vanish.", "Actinium and protactinium have no stable isotopes, so this crystal is radioactive.", "r²SCAN+rVV10 can give a metal moments that are too large, or that the real one lacks, and can choose the wrong order."], "caution": "Some of these results are doubtful; see the notes after them.", "values": {"formation_energy_eV_per_atom": -2.051, "energy_above_hull_meV_per_atom": 44, "cohesive_energy_eV_per_atom": 4.97, "band_gap_eV": 0.0, "states_at_fermi_level_per_eV_per_atom": 0.27, "unenhanced_sommerfeld_coefficient_mJ_per_K2_per_mol_of_atoms": 0.63, "density_g_per_cm3": 4.65, "volume_Å3_per_atom": 29.58, "magnetic_order": "antiferromagnetic", "kind_of_order_is_decided_in_this_method": false, "net_moment_μB_per_formula_unit": 0.0, "formation_energy_with_spin_orbit_eV_per_atom": -2.046, "band_gap_with_spin_orbit_eV": 0.0, "states_at_fermi_level_with_spin_orbit_per_eV_per_atom": 0.33, "dimensions_of_bonding": 3, "is_polar": false, "nearest_neighbours_Å": {"Pa–S": 2.84, "Ac–S": 2.98, "K–S": 3.21}, "neighbours": {"K1": "6 S at 3.36 Å [KS₆ octahedron, angles 85 to 95°]", "K2": "6 S at 3.21 Å [KS₆ octahedron, angles 80 to 100°]", "Ac": "6 S (2 at 2.98 and 4 at 3.00 Å) [AcS₆ octahedron, angles 81 to 99°]", "Pa": "6 S at 2.84 Å [PaS₆ octahedron]", "S1": "3 Ac at 2.98 Å and 3 K at 3.21 Å", "S2": "1 Pa at 2.84 Å, 2 Ac at 3.00 Å and 3 K (2 at 3.21 and 1 at 3.36 Å)"}, "lowest_mixture_of_other_formulas": [{"formula": "KAcS2", "space_group": "R-3m", "share_of_atoms": 0.75, "formation_energy_eV_per_atom": -2.193, "structure_is_by_analogy": true}, {"formula": "K2PaS3", "space_group": "C2/m", "share_of_atoms": 0.125, "formation_energy_eV_per_atom": -1.804, "structure_is_from": "Alexandria"}, {"formula": "KPa2S3", "space_group": "P6_3/mmc", "share_of_atoms": 0.125, "formation_energy_eV_per_atom": -1.797, "structure_is_by_analogy": true}], "energy_above_that_mixture_meV_per_atom": 44}, "structure": {"cell": {"a": 8.657, "c": 21.877}, "sites": [["K", "3a", 0, 0, 0], ["K", "9e", 0.5, 0, 0], ["Ac", "9d", 0.5, 0, 0.5], ["Pa", "3b", 0, 0, 0.5], ["S", "6c", 0, 0, 0.2412], ["S", "18h", 0.1579, 0.8421, 0.5714]], "relaxed_in": "r²SCAN+rVV10", "before_relaxation": {"source": "a calculated one from the Alexandria database", "space_group": "R-3m", "cell": {"a": 8.681, "c": 22.291}, "sites": [["K", "3a", 0, 0, 0], ["K", "9e", 0.5, 0, 0], ["Ac", "9d", 0.5, 0, 0.5], ["Pa", "3b", 0, 0, 0.5], ["S", "6c", 0, 0, 0.2402], ["S", "18h", 0.1567, 0.8433, 0.5698]]}}, "notes_on_the_results": {"notes": ["Through its 6 S, Ac shares edges with 4 Ac and 2 Pa. Through its 6 S, Pa shares edges with 6 Ac. That count leaves out K.", "The magnetic order is undecided, since the lowest states are too close to rank with confidence.", "The starting structure's symmetry leaves electrons in a partly filled degenerate level, so strains that split it were tried too, and led to this state.", "Spin–orbit coupling, which the search of orders leaves out, splits an f shell's levels by itself, so the real crystal may gain nothing by distorting.", "Its Fermi level lies about 0.5 eV above a gap of about 2.7 eV, with 4 electrons between them for every 32 atoms. r²SCAN puts the filled 5f levels of protactinium too high and the empty ones too low, which can close a gap."]}, "run_times": {"relaxation_and_ground_state": ["The learned potential PET-MAD, first guess at the structure, which DFT may not use (16 atoms): 10 s on 4 vCPUs (Intel Xeon).", "r²SCAN+rVV10 single point, 2 runs (16 atoms): 22 s (100 k-points, light settings) and 43 s (25 k-points, spin-polarised) on 4 vCPUs (AMD EPYC).", "r²SCAN+rVV10 single point, 19 runs (spin-polarised): from 18 s (16 atoms, 50 k-points, light settings) to 16 min (32 atoms, 256 k-points) on 16 vCPUs, summing to 56 min.", "r²SCAN+rVV10 relaxation, 4 runs (spin-polarised): from 3.3 min (16 atoms, 108 k-points, 6 steps) to 4.1 min (16 atoms, 96 k-points, 10 steps) on 16 vCPUs, summing to 15 min.", "r²SCAN+rVV10 single point with band energies (32 atoms, 240 k-points, bands at 98 k-points, spin-polarised): 7.4 min on 16 vCPUs (AMD EPYC).", "r²SCAN+rVV10 single point with density of states (32 atoms, 24 k-points, 192-point k-mesh for the density of states, spin-polarised): 4.3 min on 16 vCPUs (Intel Xeon).", "r²SCAN+rVV10+SOC single point with density of states (32 atoms, 24 k-points, 192-point k-mesh for the density of states): 49 min on 16 vCPUs (Intel Xeon).", "Together these used 35 vCPU-hours."]}}